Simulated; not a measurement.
{"formula": "Li3InRh2O6", "space_group": "C2/m", "property": "spin–orbit splittings at the band edges", "method": {"name": "r²SCAN with spin–orbit coupling", "program": "dft", "known_error": "In our tests on 11 semiconductors with no atom heavier than tellurium, r²SCAN's split-off energies were typically 5% under the measured ones (in Carrier and Wei, arXiv:cond-mat/0403409), while its gaps are usually too narrow, and its spin splittings have had only one test against measurement (Sakano et al., arXiv:1205.3005)."}, "notes": ["The bands, and so the gap, were made self-consistent with spin–orbit coupling, with no atom moved.", "The crystal has an inversion, which with time reversal keeps every level twofold, so no band's spins are split.", "Coordinates of k are in the reciprocal axes of the conventional cell.", "The remaining notes are on the crystal's structure and ground state.", "The gap of an oxide of Zn, Cd, In or tetravalent Sn in r²SCAN is often half the real one."], "values": {"r²SCAN_gap_without_the_coupling_eV": 2.03, "r²SCAN_gap_with_the_coupling_eV": 2.01, "valence_top_at": "near k = (0.61, 0.42, −0.27)", "conduction_bottom_at": "near k = (0.19, 1, 0.35)", "valence_spin_splitting_meV": 0, "valence_spin_splitting_coefficient_α_eV_Å": 0, "conduction_spin_splitting_meV": 0, "conduction_spin_splitting_coefficient_α_eV_Å": 0}, "structure": {"cell": {"a": 5.305, "b": 9.291, "c": 5.096, "beta": 108.84}, "sites": [["Li", "2a", 0, 0, 0], ["Li", "4g", 0, 0.3115, 0], ["In", "2d", 0, 0.5, 0.5], ["Rh", "4h", 0, 0.1662, 0.5], ["O", "4i", 0.2226, 0, 0.7327], ["O", "8j", 0.2453, 0.3267, 0.7341]], "relaxed_in": "r²SCAN", "starting_structure": "a calculated one from the Alexandria database"}, "ground_state": {"method": "r²SCAN", "program": "dft", "energy_above_hull_meV_per_atom": 5, "magnetic_order": "none"}, "notes_on_the_results": {"notes": ["Without the coupling, neither edge is a threefold level that lies clear of the other bands, so no split-off energy is given."]}, "run_times": {"this_property": ["r²SCAN+SOC single point with band energies (12 atoms, 80 k-points, with a search for the band edges over many further k-points): 12 s on 16 vCPUs (Intel Xeon)."]}}